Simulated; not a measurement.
{"formula": "CrMnP2", "space_group": "P2_1/m", "property": "magnetic ground state among collinear orders", "method": {"name": "r²SCAN", "program": "dft", "known_error": "On metals of V to Ni other than oxides and halides in our tests, it told rightly whether a magnet has a net moment or is an antiferromagnet in 82 of 96, made strong magnets' net moments 14% too large on average, and gave moments to 13 of 22 that have no magnetic order. Its competing phases and elements may have used any of our builds. Put on one zero, their energies agreed within 0.13 meV per atom in nine of ten, but about one magnetic run in fifty ended in another state."}, "notes": ["The moments are spins alone, and a site's is that within a sphere whose radius is about 0.4 of its atom's shortest bond.", "A label such as P1 counts that element's sites, in the structure's order.", "r²SCAN puts the magnetic metals Cr, Fe and Co too low in energy beside many of their compounds, so one that has been made can seem unstable, most of all where that element is among its competing phases.", "Plain r²SCAN's moments in the antiferromagnetic metals that we tested were about right where the measured ones are large, but 1 to 2 μB too high where those are about 2 μB or less. Plain r²SCAN also gives moments, small or large, to many metals that have no magnetic order."], "caution": "Some of these results are doubtful; see the notes after them.", "values": {"magnetic_order": "antiferromagnetic", "kind_of_order_is_decided_in_this_method": true, "net_moment_μB_per_formula_unit": 0.0, "site_moments_μB": {"Cr": [2.57, -2.57], "Mn": [3.2, -3.2], "P1": [0.14, -0.14], "P2": [0.05, -0.05]}, "list_of_orders": [{"order": "parallel spins", "energy_meV_per_magnetic_atom": 0}, {"order": "the ground state's order (spins opposed in none of the Cr–Mn pairs at 2.81 Å, 1/3 of the Cr–Cr pairs at 3.48 Å and 2/3 at 6.02 Å)", "energy_meV_per_magnetic_atom": 14.7}, {"order": "spins opposed in none of the Cr–Mn pairs at 2.81 Å, 2/3 of the Cr–Cr pairs at 3.48 Å and 2/3 at 6.02 Å", "energy_meV_per_magnetic_atom": 16.3}, {"order": "Cr opposed to Mn (spins opposed in all of the Cr–Mn pairs at 2.81 Å, none of the Cr–Cr pairs at 3.48 Å and none at 6.02 Å)", "energy_meV_per_magnetic_atom": 37}]}, "structure": {"cell": {"a": 5.609, "b": 3.451, "c": 5.935, "beta": 89.91}, "sites": [["Cr", "2e", 0.0031, 0.25, 0.2224], ["Mn", "2e", 0.5053, 0.25, 0.2665], ["P", "2e", 0.2282, 0.25, 0.5818], ["P", "2e", 0.7307, 0.25, 0.9123]], "relaxed_in": "r²SCAN", "starting_structure": "a calculated one from the Open Quantum Materials Database"}, "ground_state": {"method": "r²SCAN", "program": "dft", "energy_above_hull_meV_per_atom": 16}, "notes_on_the_results": {"notes": ["By their coarse meshes of k-points, the list's energies can be several meV off.", "Another structure of this formula, one from the Materials Project in space group Pmc2_1, lies 10 meV per atom below the crystal.", "Spins are parallel out to 2.83 Å, and opposed in all of the Cr–Cr pairs at 3.15 Å and in none of the Mn–Mn pairs at 3.27 Å. The spins form (001) layers 3.0 Å apart, two up and two down.", "This is the lowest state found from 45 collinear starts. The list's distances and energies, per Cr or Mn atom, are from rougher runs with fewer k-points, on one structure from earlier in the search, far from the final one. With the two compared states relaxed and with the full k-points, this state lies 19.3 meV per Cr or Mn atom below parallel spins. The list leaves out further states, from +18.6 up.", "This order ends lower than in the list, after a relaxation that strains the crystal by up to 1.5% and shifts atoms by up to 0.17 Å."]}}